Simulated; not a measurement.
{"title": "Diffusion of Y through Hf, by vacancies", "series": ["Guests in Hf, on the host's site", "Y in elemental metals, on the host's site"], "method": "Plane-wave PAW DFT in our DFT code, in a neutral periodic cell of the ideal crystal, of fixed size, at 0 K, with no zero-point energy or spin–orbit coupling. The learned potential PET-MAD-S 1.6 proposed starting structures, and gives none of the values. r²SCAN relaxed them with quicker settings: a 2×2×2 k-mesh, a smearing of 0.2 eV, coarser grids, larger cores for a host's late metals, and plane waves that fade out around 390 eV. r²SCAN's energies are single points at those structures, on a 5×5×5 mesh (interpolated from a coarser one) with that cutoff at 390 eV and a search for lower electronic and magnetic states, and are extrapolated from a smearing of 0.1 eV to none. PBEsol, RPBE and optB86b-vdW gave single points on the coarse mesh, with spin only where r²SCAN has moments and with those structures stretched to each one's own lattice, and take r²SCAN's correction for the mesh.", "search": "The potential found 7 forms and tried 37 paths between them. r²SCAN then made 8 relaxations, screened the saddles that could matter by single points, and made 14 climbing-image elastic bands, from bent starts. No saddle's vibrations were calculated. The search allows one vacancy, within 5.7 Å of the guest, and at most one host atom on a wrong site, so it leaves out clusters of vacancies. This is diffusion through the perfect lattice, while in a real film grain boundaries are often much faster.", "definitions": "The migration barrier is the highest saddle of the lowest path found on which the guest can travel without end, over the defect's lowest form. The pair has to travel as a whole, so the vacancy must also get round the guest, or leave it and come back. A binding energy is positive where the two attract. The activation energies are the highest saddle over the lone guest on its site, with and without the cost of making the vacancy, and hold at low temperature while few guests are paired. But where a vacancy costs less than the binding energy, most guests on these sites are paired in equilibrium, so the one with equilibrium vacancies counts from the pair, and equals the migration barrier. Clusters aren't allowed for. A guest that prefers another sort of site has to pay that difference too. A removed host atom joins the host. A relaxation volume is by how much the defect would swell the crystal at a fixed shape (which the bulk modulus also assumes), and directions are on the conventional cell's three axes.", "known_errors": "Against measurements, the main method's activation energies were 7% off on average (0.23 eV, and at worst 32% too low, for Pt in Pt) for self-diffusion in 9 metals, and 6% off on average (0.22 eV, and at worst 17% too high, for Al in Zr) for 14 solutes in Ni, W, Ti and Zr. Differences between guests in one host were off by 0.28 eV, which is 74% of their mean size, and 10 of the 11 over 0.3 eV had the right sign. That misses our mark for the differences. The barrier wasn't checked apart from the other terms. In tests, a final mesh 1.6 times as dense moved 9 barriers by 0.01 eV on average (0.4% of their size, and 0.03 eV at most), and 21 vacancies' formation energies by 0.03 eV on average (1.4% of their size, and 0.13 eV at most). Cells of twice the size moved 14 barriers by 0.09 eV on average (3.0% of their size, and 0.39 eV at most), and 12 vacancies' formation energies by 0.07 eV on average (2.3% of their size, and 0.29 eV at most). VASP in our DFT code's place moved 7 barriers by 0.01 eV on average (0.3% of their size, and 0.02 eV at most), and 4 vacancies' formation energies by 0.01 eV on average (0.3% of their size, and 0.02 eV at most). The search can miss a lower path or form. Of 53 routes that a test searched again, twice as hard and with other potentials, 4 ended with a saddle or a resting form over 0.1 eV lower, and 2 with one that much higher, by up to 23% of the barrier. Binding energies are less sure in proportion. The denser mesh moved 7 of them by 0.03 eV on average (9% of their size, and 0.06 eV at most), and the larger cells moved 10 by 0.04 eV (10%, and 0.14 eV at most).", "host": {"name": "Hf", "structure": "hexagonal close-packed", "space_group": "P6_3/mmc (194)", "r²SCAN lattice constants, Å": [3.199, 3.199, 5.047], "r²SCAN bulk modulus, GPa": 110, "supercell": "96 sites, at least 12.79 Å from their images"}, "values": {"migration barrier, eV": {"r²SCAN": 1.1, "PBEsol": 0.97, "RPBE": 1.0, "optB86b-vdW": 0.98}, "vacancy's formation energy, eV": {"r²SCAN": 2.52, "PBEsol": 2.35, "RPBE": 2.24, "optB86b-vdW": 2.32}, "activation energy with equilibrium vacancies, eV": {"r²SCAN": 3.41, "PBEsol": 3.15, "RPBE": 3.06, "optB86b-vdW": 3.13}, "binding energy of the lowest pair, eV": {"r²SCAN": 0.21, "PBEsol": 0.18, "RPBE": 0.18, "optB86b-vdW": 0.17}, "activation energy at a fixed concentration of vacancies, eV": {"r²SCAN": 0.89, "PBEsol": 0.8, "RPBE": 0.82, "optB86b-vdW": 0.81}, "r²SCAN binding energy of a pair 5.5 Å apart, partly with the quicker settings, eV": -0.01, "the path's highest hop that moves the guest": {"in which": "the guest moves 2.57 Å", "its top over the lowest pair, eV": {"r²SCAN": 0.47, "PBEsol": 0.42, "RPBE": 0.45, "optB86b-vdW": 0.43}}, "directions": "That barrier is for travel in all three dimensions.", "agreement": "r²SCAN, PBEsol, RPBE and optB86b-vdW put the migration barrier from 0.97 to 1.10 eV, a spread of 12% of r²SCAN's value."}, "rates": {"about": "Each is log₁₀ of a rate in s⁻¹, as ν exp(−E/kT) with that functional's energy. ν is 1.8 THz, the frequency in a sine-shaped well of the limiting hop's r²SCAN height, length and mass. That leaves out the entropy and the number of equivalent hops, which can add two or more decades, and an error of 0.1 eV is 0.75 decades at 400 °C.", "one pair's passages over the highest saddle": {"100 °C": {"r²SCAN": -2.6, "PBEsol": -0.9, "RPBE": -1.2, "optB86b-vdW": -0.9}, "400 °C": {"r²SCAN": 4.0, "PBEsol": 5.0, "RPBE": 4.8, "optB86b-vdW": 4.9}, "800 °C": {"r²SCAN": 7.1, "PBEsol": 7.7, "RPBE": 7.6, "optB86b-vdW": 7.7}}, "one guest atom's, with equilibrium vacancies": {"100 °C": {"r²SCAN": -33.8, "PBEsol": -30.3, "RPBE": -29.1, "optB86b-vdW": -30.0}, "400 °C": {"r²SCAN": -13.3, "PBEsol": -11.3, "RPBE": -10.7, "optB86b-vdW": -11.2}, "800 °C": {"r²SCAN": -3.8, "PBEsol": -2.5, "RPBE": -2.1, "optB86b-vdW": -2.4}}}, "the lowest form, in r²SCAN": {"form": "The guest is on a site of Hf, 0.28 Å from its centre. Empty site: Hf (2.9 Å from the guest).", "guest's nearest atoms' distances, Å": {"Hf": [3.11, 3.11, 3.18, 3.18, 3.24, 3.25, 3.25, 3.34, 3.34, 3.36, 3.36]}, "guest's moment, μB": 0.0, "relaxation volume, Å³": -1.3, "atoms around the guest (x y z from it, Å)": "Hf -1.83 -0.92 2.35; Hf -0.12 2.04 2.35; Hf 1.53 -2.78 -0.27; Hf 3.17 0.06 -0.27; Hf 1.53 -0.89 -2.71; Hf -1.74 -2.74 -0.25; Hf 1.50 2.87 -0.25; Hf -1.72 2.86 -0.23; Hf -3.34 0.07 -0.23; Hf -1.71 -0.86 -2.76; Hf -0.11 1.92 -2.76"}, "the highest saddle, in r²SCAN": {"on a hop in which": "an atom of Hf moves 3.03 Å", "that atom's nearest atoms' distances, Å": {"Hf": [2.9, 2.94, 2.94, 2.98, 3.39, 3.44, 3.51, 3.56], "Y": [3.65]}, "guest's nearest atoms' distances, Å": {"Hf": [3.09, 3.09, 3.18, 3.19, 3.25, 3.27, 3.28, 3.34, 3.35, 3.35, 3.35, 3.65]}, "guest's moment, μB": 0.0, "relaxation volume, Å³": -1.3, "atoms around the guest (x y z from it, Å)": "Hf 0.14 2.11 2.25; Hf 1.87 -0.93 2.28; Hf -1.56 -2.76 -0.24; Hf -3.18 0.04 -0.24; Hf -1.55 -0.90 -2.71; Hf 1.72 -2.76 -0.25; Hf -1.54 2.88 -0.25; Hf 3.33 0.06 -0.25; Hf 1.68 -0.88 -2.76; Hf 0.08 1.89 -2.76; Hf 1.73 2.86 -0.25"}, "path": {"about": "Energies here are r²SCAN's with the quicker settings, over form A, which is the lowest with the final ones. These hops can be repeated without end, and each round advances the guest by 1.6 Å along [0 1 0] on average.", "forms": {"A": {"energy, eV": 0.0, "form": "The guest is on a site of Hf, 0.28 Å from its centre. Empty site: Hf (2.9 Å from the guest)."}, "B": {"energy, eV": 0.25, "form": "The guest is on a site of Hf, 0.08 Å from its centre. Empty site: Hf (5.0 Å from the guest)."}}, "hops": [{"from": "A", "to": "B", "in which": "an atom of Hf moves 3.03 Å", "top, eV": 1.09}, {"from": "B", "to": "A", "in which": "an atom of Hf moves 3.03 Å", "top, eV": 1.09}, {"from": "A", "to": "A", "in which": "the guest moves 2.57 Å", "top, eV": 0.44}]}, "run_times": ["r²SCAN relaxation of the perfect supercell, in our DFT code (96 atoms): 105 s on 16 vCPUs (AMD EPYC).", "r²SCAN single points at the full cutoff, on the fine mesh with a search for lower electronic states, and on the coarse mesh, in our DFT code, 2 runs (95 to 96 atoms): 1,105 to 1,167 s each on 32 vCPUs (AMD EPYC).", "single points in PBEsol, RPBE, optB86b-vdW, in our DFT code, 2 runs (95 to 96 atoms): 333 to 343 s each on 8 vCPUs (AMD EPYC).", "relaxations of a reference crystal or molecule in each functional, in our DFT code, 4 runs (2 atoms): 8 to 22 s each on 8 vCPUs (AMD EPYC, Intel Xeon).", "a search for forms and paths with the learned potential PET-MAD-S 1.6, which only proposes structures (95 atoms): 181 s on 8 vCPUs (Intel Xeon).", "a stretch of the search for the lowest path, which is many r²SCAN relaxations and elastic bands, in our DFT code (95 atoms): 333 s on one H100.", "r²SCAN single points at the full cutoff, on the fine mesh with a search for lower electronic states, and on the coarse mesh, in our DFT code, 10 runs (95 to 96 atoms): 51 to 112 s each on one H100.", "single points in PBEsol, RPBE, optB86b-vdW, in our DFT code, 2 runs (95 to 96 atoms): 16 to 177 s each on one H100.", "a search for single sites' forms with the learned potential PET-MAD-S 1.6, which only proposes structures, 2 runs (95 to 96 atoms): 48 to 109 s each on 4 vCPUs (AMD EPYC, Intel Xeon).", "r²SCAN relaxations of one site, in our DFT code, 2 runs (95 to 96 atoms): 134 to 364 s each on 8 vCPUs (AMD EPYC, AMD EPYC 9755)."]}